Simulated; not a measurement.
{"formula": "ScGeTaO6", "space_group": "P4_2nm", "property": "large polarons", "method": {"name": "r²SCAN, by Fröhlich's model and Feynman's solution of it, from the band masses, the Born charges and the vibrations at Γ", "program": "dft", "known_error": "In our tests on six simple semiconductors and halides, the electrons' coupling lay within 20% of the value that follows from measurements in five (listed by Devreese, arXiv:cond-mat/0004497) and was half of it in CuCl (whose measured phonon we took from memory), and holes, edges of d or f bands and compounds of Pb, Bi or Po weren't tested."}, "notes": ["Spin–orbit coupling is left out. Where an edge is made of the levels of Ta, other than s levels, it can change that carrier's mass severalfold, and the other values change with the mass.", "Masses are in electron masses, at the polar phonons' energy from each band edge, and α is the Fröhlich coupling. The model leaves out short-range forces, which can trap a carrier whatever its α.", "The remaining notes are on the crystal's structure and ground state.", "The gap in r²SCAN is typically 20 to 30% too narrow, by our tests."], "caution": "Some of these results are doubtful; see the notes after them.", "structure": {"cell": {"a": 4.649, "c": 9.135}, "sites": [["Sc", "2a", 0, 0, 0], ["Ge", "2a", 0, 0, 0.3303], ["Ta", "2a", 0, 0, 0.6673], ["O", "4c", 0.1836, 0.1836, 0.4898], ["O", "4c", 0.1962, 0.1962, 0.178], ["O", "4c", 0.208, 0.208, 0.8192]], "relaxed_in": "r²SCAN", "starting_structure": "a calculated one from the Alexandria database"}, "values": {"electron_frohlich_coupling": 2.7, "electron_polaron_binding_meV": 239, "electron_polaron_mass_m_e": 2.3, "hole_frohlich_coupling": 3.09, "hole_polaron_binding_meV": 276, "hole_polaron_mass_m_e": 3.7, "mean_longitudinal_polar_phonon_meV": 86}, "ground_state": {"method": "r²SCAN", "program": "dft", "energy_above_hull_meV_per_atom": 57, "magnetic_order": "none"}, "notes_on_the_results": {"notes": ["ε∞ is 4.60 and ε₀ is 23.8, and 1/ε∞ − 1/ε₀, as a mean over directions, is 0.175. The longitudinal polar modes that screen most lie between 54 and 99 meV.", "Electrons, at Γ: the conductivity mass is 1.2, and α uses ⟨√m⟩² = 1.4. Summed over the polar modes, α is 2.70, and with a mean phonon of 85 meV the length √(ħ/2mω) is 5.6 Å. That is only a few atomic spacings, so the model's values are rough, and the carrier may well trap itself and hop. The polaron is bound by 239 meV, and its mass is 2.3. With the band's anisotropy, the coupling is taken to add to the polaron's mass as α = 3.26 would in a round band. By direction and band, the masses run from about 0.55 to 2.9 or more, so one mass stands for them only roughly.", "Holes, at Γ: the conductivity mass is 1.9, and α uses ⟨√m⟩² = 1.9. Summed over the polar modes, α is 3.09, and with a mean phonon of 86 meV the length √(ħ/2mω) is 4.8 Å. The polaron is bound by 276 meV, and its mass is 3.7. So heavy a carrier, with so short a length, may really be a small polaron, which this model doesn't describe."]}, "run_times": {"this_property": ["r²SCAN DFPT Γ-point phonons, permittivity and Born charges with their ground state (18 atoms, 64 k-points, further k-points of its own for the field's response): 32 s on 16 vCPUs (AMD EPYC).", "r²SCAN single point with band energies (18 atoms, 75 k-points, bands at 49 k-points): 26 s on 4 vCPUs (AMD EPYC).", "Together these used 10 vCPU-minutes."]}}